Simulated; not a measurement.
{"material": "C2/m Al₂O₃(100) on monolayer WSe₂", "what": "A dielectric film's permittivity, and the inverse capacitance of its ideal interface, calculated in r²SCAN+rVV10", "check_against_measurements": "The interface capacitance from this method failed its check against measurements, so it is only an ideal, abrupt interface's and shouldn't be taken for a real device's. On six measured capacitors it did worse than guessing, being about 60 m²/F too low for two of amorphous Al₂O₃, for which sapphire stood in, and from 7 too low to 9 too high for the others. The permittivities were far better than guessing, but also missed the bars that were set beforehand: the static one through a few crystals with soft modes, and the electronic one narrowly.", "cell": {"method": "Both lattices are from r²SCAN+rVV10 in VASP, and the channel is strained to fit the film. This is the pair's smallest fit, whose faces needn't be those that would grow. The learned potential PET-MAD, with D3's dispersion, relaxed 32 placings and chose the endings and how the two lie, on a thicker channel that was then cut to one layer. r²SCAN+rVV10 in our DFT code then relaxed the stack to 0.01 eV/Å, within any symmetry that it nearly had, and with the channel's furthest plane of atoms held where that potential left it. The DFT runs have no spin. It wasn't searched for unstable modes, and nothing tests whether the two would react.", "film": {"bulk_lattice_lengths_A": [11.754, 2.903, 5.61], "atoms": 240, "thickness_between_outer_atoms_A": 21.0, "plane_at_the_interface_before_relaxing": "6 Al and 12 O"}, "channel": {"bulk_lattice_lengths_A": [3.299, 3.299, 13.083], "atoms": 30, "thickness_between_outer_atoms_A": 3.3, "plane_at_the_interface_before_relaxing": "10 Se", "strain_in_the_plane": "+2.0% and +1.6%"}, "shortest_distance_across": "3.22 Å, from the channel's Se to the film's Al"}, "warnings": ["The film meets the channel with a bare cut of its crystal, whose atoms lack neighbours. A real, passivated face may lie further off, and each Å of vacuum adds 11.3 m²/F."], "definitions": "The permittivity is along the film's normal. For a film of thickness t, 1/C per area is t/(ε ε₀) plus this one interface's inverse capacitance, and a capacitor's other interface adds its own. t counts from where the film would begin if all its atoms had the density of its middle, and each Å by which that plane is moved into the film adds 11.29/ε m²/F. A negative value only means that the film acts thinner than t. The added oxide thickness is the same quantity in Å of SiO₂. The channel's quantum capacitance is left out, and is a further term in series, which can be far larger. Here t counts from 2.07 Å above the channel's highest atom. Our DFT code's own output counts t from the input's dielectric_boundary, midway between the two sides, so it prints another value.", "with_relaxed_ions": {"method": "r²SCAN+rVV10, on 6×3 k-points with 0.026 eV of Fermi–Dirac smearing. A charged sheet over the film draws in 3×10¹² electrons per cm², and the values come from a straight line through the potential's change in the film. The ions relax in its field, at 0 K, with the film free along its normal and in shear but clamped in its plane. Constant forces cancel those that the first relaxation left.", "program": "Our DFT code (PAW, 500 eV)", "known_error": "The permittivity was a median of 4% from measurements at room temperature, on 39 crystals, but four of the five measured above 30 came out 18 to 110% too high. The inverse capacitance failed its check, and in trials on about 40 stacks a thicker film, a tighter relaxation or an electrode's finer k-mesh moved it by up to 0.8 m²/F, but for one that then fell into another structure.", "errors_from_the_lines_bend_and_any_leak_alone": {"permittivity": 0.03, "inverse_capacitance_m2_per_F": 0.06}, "static_permittivity": 8.13, "inverse_interface_capacitance_m2_per_F": 8.3, "added_oxide_thickness_A": 2.9}, "with_frozen_ions": {"method": "r²SCAN+rVV10, on 6×3 k-points with 0.026 eV of Fermi–Dirac smearing. A charged sheet over the film draws in 3×10¹² electrons per cm², and the values come from a straight line through the potential's change in the film. The ions are frozen.", "program": "Our DFT code (PAW, 500 eV)", "known_error": "The permittivity was 5% too high on average, against 36 measured crystals. This inverse capacitance wasn't compared with measurements. A k-mesh twice as fine moved it by up to 0.3 m²/F on ten electrodes. VASP repeated it within 0.5 on five of the six stacks that had a value in both codes.", "errors_from_the_lines_bend_and_any_leak_alone": {"permittivity": 0.02, "inverse_capacitance_m2_per_F": 0.3}, "electronic_permittivity": 3.02, "inverse_interface_capacitance_m2_per_F": 8.9, "added_oxide_thickness_A": 3.1}, "bulk_crystal": {"method": "The dielectric response of the film's bulk crystal in r²SCAN+rVV10, along the film's normal, at 0 K and in a fixed cell", "program": "our DFT code", "known_error": "Against measurements, the electronic value was 5% too high on average (41 crystals). The static one was a median of 5% off (43), but up to 60% too high where a mode is soft, and over three times too high in rutile.", "pressure_at_this_lattice_GPa": 0.7, "static_permittivity": 8.03, "electronic_permittivity": 3.01}, "structure": {"about": "As relaxed above. The first 240 atoms are the film's.", "cell_in_the_plane_A": [[5.806, 0.0], [0.0, 16.829]], "symbols": "O O Al Al O O Al Al O O O O Al Al O O Al Al O O O O Al Al O O Al Al O O O O Al Al O O Al Al O O O O Al Al O O Al Al O O O O Al Al O O Al Al O O O O Al Al O O Al Al O O O O Al Al O O Al Al O O O O Al Al O O Al Al O O O O Al Al O O Al Al O O O O Al Al O O Al Al O O O O Al Al O O Al Al O O O O Al Al O O Al Al O O O O Al Al O O Al Al O O O O Al Al O O Al Al O O O O Al Al O O Al Al O O O O Al Al O O Al Al O O O O Al Al O O Al Al O O O O Al Al O O Al Al O O O O Al Al O O Al Al O O O O Al Al O O Al Al O O O O Al Al O O Al Al O O O O Al Al O O Al Al O O O O Al Al O O Al Al O O Se W Se Se W Se Se W Se Se W Se Se W Se Se W Se Se W Se Se W Se Se W Se Se W Se", "positions_A": "1.47 1.18 33.30; 1.47 4.35 33.27; 0.01 5.58 33.04; 1.47 2.76 32.46; 0.01 2.74 31.45; 0.01 5.60 31.22; 1.47 5.56 30.26; 0.01 2.84 29.57; 1.47 4.00 29.48; 1.47 1.50 29.37; 0.01 2.67 27.61; 2.92 0.14 27.49; 1.47 1.33 27.44; 0.01 4.20 26.68; 1.47 4.15 25.70; 1.47 1.44 25.58; 0.01 1.40 24.60; 1.47 4.27 23.83; 0.02 5.45 23.79; 2.92 2.92 23.66; 1.47 4.10 21.90; 1.47 1.57 21.77; 0.02 2.75 21.73; 1.47 5.63 20.96; 0.02 5.58 19.98; 0.02 2.87 19.87; 1.47 2.82 18.88; 0.02 0.08 18.12; 1.47 1.27 18.07; 1.47 4.35 17.95; 5.82 5.52 16.19; 2.92 3.02 16.08; 1.47 4.19 16.00; 0.02 1.46 15.30; 1.47 1.42 14.32; 1.47 4.28 14.12; 2.92 4.26 13.11; 1.47 1.44 12.50; 2.92 2.67 12.29; 2.93 0.22 12.27; 1.47 6.79 33.30; 1.47 9.96 33.27; 0.01 11.18 33.04; 1.47 8.37 32.46; 0.01 8.35 31.45; 0.01 11.21 31.22; 1.47 11.17 30.26; 0.01 8.45 29.57; 1.47 9.61 29.48; 1.47 7.11 29.37; 0.01 8.28 27.61; 2.92 5.75 27.49; 1.47 6.94 27.44; 0.01 9.81 26.68; 1.47 9.76 25.70; 1.47 7.05 25.58; 0.01 7.01 24.60; 1.47 9.88 23.83; 0.02 11.06 23.79; 2.92 8.53 23.66; 1.47 9.71 21.90; 1.47 7.18 21.77; 0.02 8.36 21.73; 1.47 11.24 20.96; 0.02 11.19 19.98; 0.02 8.48 19.87; 1.47 8.43 18.88; 0.02 5.69 18.12; 1.47 6.88 18.07; 1.47 9.96 17.95; 5.82 11.13 16.19; 2.92 8.63 16.08; 1.47 9.79 16.00; 0.02 7.07 15.30; 1.47 7.03 14.33; 1.47 9.89 14.12; 2.92 9.87 13.11; 1.47 7.06 12.51; 2.93 8.28 12.29; 2.92 5.83 12.27; 1.47 12.40 33.30; 1.47 15.57 33.27; 0.01 16.79 33.04; 1.47 13.98 32.46; 0.01 13.96 31.45; 0.01 16.82 31.22; 1.47 16.78 30.26; 0.01 14.05 29.57; 1.47 15.22 29.48; 1.47 12.72 29.37; 0.01 13.89 27.61; 2.92 11.36 27.49; 1.47 12.55 27.44; 0.01 15.42 26.68; 1.47 15.37 25.70; 1.47 12.66 25.58; 0.01 12.61 24.60; 1.47 15.49 23.83; 0.02 16.67 23.79; 2.92 14.14 23.66; 1.47 15.32 21.90; 1.47 12.79 21.77; 0.02 13.97 21.73; 1.47 16.85 20.96; 0.02 16.80 19.98; 0.02 14.09 19.87; 1.47 14.04 18.88; 0.02 11.30 18.12; 1.47 12.49 18.07; 1.47 15.57 17.95; 0.02 16.74 16.19; 2.92 14.24 16.08; 1.47 15.40 16.00; 0.02 12.68 15.30; 1.47 12.64 14.33; 1.47 15.50 14.12; 2.92 15.48 13.11; 1.47 12.66 12.52; 2.92 13.89 12.29; 2.92 11.44 12.27; 4.37 1.18 33.30; 4.37 4.35 33.27; 2.92 5.58 33.04; 4.37 2.76 32.46; 2.92 2.74 31.45; 2.92 5.60 31.22; 4.37 5.56 30.26; 2.92 2.84 29.57; 4.37 4.00 29.48; 4.37 1.50 29.37; 2.92 2.67 27.61; 5.82 0.14 27.49; 4.37 1.33 27.44; 2.92 4.20 26.68; 4.37 4.15 25.70; 4.37 1.44 25.58; 2.92 1.40 24.60; 4.37 4.27 23.83; 2.92 5.45 23.79; 5.82 2.92 23.66; 4.37 4.10 21.90; 4.37 1.57 21.77; 2.92 2.75 21.73; 4.37 5.63 20.96; 2.92 5.58 19.98; 2.92 2.87 19.87; 4.37 2.82 18.88; 2.92 0.08 18.12; 4.37 1.27 18.07; 4.37 4.35 17.95; 2.92 5.52 16.19; 0.02 3.02 16.08; 4.37 4.18 16.00; 2.92 1.46 15.30; 4.37 1.42 14.33; 4.37 4.28 14.12; 0.02 4.26 13.11; 4.38 1.45 12.52; 0.02 2.67 12.30; 5.82 0.23 12.27; 4.37 6.79 33.30; 4.37 9.96 33.27; 2.92 11.18 33.04; 4.37 8.37 32.46; 2.92 8.35 31.45; 2.92 11.21 31.22; 4.37 11.17 30.26; 2.92 8.45 29.57; 4.37 9.61 29.48; 4.37 7.11 29.37; 2.92 8.28 27.61; 5.82 5.75 27.49; 4.37 6.94 27.44; 2.92 9.81 26.68; 4.37 9.76 25.70; 4.37 7.05 25.58; 2.92 7.01 24.60; 4.37 9.88 23.83; 2.92 11.06 23.79; 5.82 8.53 23.66; 4.37 9.71 21.90; 4.37 7.18 21.77; 2.92 8.36 21.73; 4.37 11.24 20.96; 2.92 11.19 19.98; 2.92 8.48 19.87; 4.37 8.43 18.88; 2.92 5.69 18.12; 4.37 6.88 18.07; 4.37 9.96 17.95; 2.92 11.13 16.19; 0.02 8.63 16.08; 4.37 9.79 16.00; 2.92 7.07 15.30; 4.37 7.03 14.33; 4.37 9.89 14.12; 5.82 9.87 13.11; 4.38 7.05 12.51; 5.82 8.28 12.29; 0.03 5.83 12.27; 4.37 12.40 33.30; 4.37 15.57 33.27; 2.92 16.79 33.04; 4.37 13.98 32.46; 2.92 13.96 31.45; 2.92 16.82 31.22; 4.37 16.78 30.26; 2.92 14.05 29.57; 4.37 15.22 29.48; 4.37 12.72 29.37; 2.92 13.89 27.61; 5.82 11.36 27.49; 4.37 12.55 27.44; 2.92 15.42 26.68; 4.37 15.37 25.70; 4.37 12.66 25.58; 2.92 12.61 24.60; 4.37 15.49 23.83; 2.92 16.67 23.79; 5.82 14.14 23.66; 4.37 15.32 21.90; 4.37 12.79 21.77; 2.92 13.97 21.73; 4.37 16.85 20.96; 2.92 16.80 19.98; 2.92 14.09 19.87; 4.37 14.04 18.88; 2.92 11.30 18.12; 4.37 12.49 18.07; 4.37 15.57 17.95; 2.92 16.74 16.19; 0.02 14.24 16.08; 4.37 15.40 16.00; 2.93 12.68 15.30; 4.37 12.64 14.32; 4.37 15.50 14.12; 0.02 15.48 13.11; 4.37 12.67 12.50; 0.02 13.89 12.29; 0.02 11.44 12.27; 4.40 6.21 6.01; 3.44 7.90 7.65; 4.40 6.22 9.29; 4.40 9.57 6.00; 3.43 11.25 7.65; 4.40 9.58 9.30; 1.50 7.89 6.01; 0.52 9.57 7.65; 1.50 7.88 9.29; 4.40 12.94 6.01; 3.43 14.62 7.65; 4.40 12.93 9.29; 1.50 11.26 6.01; 0.53 12.94 7.65; 1.50 11.26 9.29; 4.40 16.31 6.01; 3.44 1.16 7.65; 4.40 16.30 9.30; 1.50 14.62 6.01; 0.53 16.30 7.65; 1.50 14.63 9.30; 4.40 2.84 6.01; 3.43 4.53 7.65; 4.40 2.84 9.29; 1.50 1.16 6.01; 0.53 2.85 7.65; 1.50 1.17 9.29; 1.50 4.53 6.00; 0.53 6.20 7.65; 1.49 4.52 9.30"}, "run_times": ["structure search with the learned potential PET-MAD and D3 (300 atoms): 772 s on 16 vCPUs (AMD EPYC).", "r²SCAN+rVV10 relaxation of the stack in our DFT code (270 atoms): 712 s on 32 vCPUs (AMD EPYC).", "r²SCAN+rVV10 gating of the stack with frozen ions in our DFT code (270 atoms): 1,247 s on 32 vCPUs (AMD EPYC).", "r²SCAN+rVV10 gating of the stack with relaxed ions in our DFT code (270 atoms): 2,675 s on 60 vCPUs (AMD EPYC).", "r²SCAN+rVV10 dielectric response of the bulk crystal in our DFT code (10 atoms): 61 s on 16 vCPUs (AMD EPYC)."]}